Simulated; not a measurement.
{"formula": "YAu2Al5", "space_group": "Immm", "property": "relaxed structure and formation energy", "method": {"name": "r²SCAN", "program": "our DFT code", "known_error": "On alloys and other crystals with few anions or none in our tests, it missed measured formation enthalpies by 0.05 eV per atom and volumes by 1.5% on average. Its competing phases and elements may have used any of our builds. Put on one zero, their energies agreed within 0.13 meV per atom in nine of ten, but about one magnetic run in fifty ended in another state."}, "notes": ["A learned potential took the relaxation's first steps, and DFT finished it. No distortion of lower symmetry was looked for, except any that an order of spins or orbitals brings, so the crystal may be unstable against one.", "The values with spin–orbit coupling rest on a further run, with no atom moved. All the others leave it out. In our tests on six compounds, our DFT code and VASP differed by 0.01 eV per atom on average in the coupling's effect on the formation energy.", "The hull is built from a list of measured and predicted phases of these elements, in the same method. Most of those were relaxed by a learned potential and then loosely by DFT, which in a few left the potential's cell as it was.", "In our tests the cohesive energies of 22 transition metals missed by 0.4 eV per atom on average, and a compound carries its elements' errors in proportion.", "The states at the Fermi level are averaged over about 0.1 eV.", "A label such as Al1 counts that element's sites, in the structure's order.", "The formation energy is relative to hcp Y (ferromagnetic in r²SCAN, unlike the real metal; the moments lower that metal by about 40 meV per Y atom), fcc Au and fcc Al.", "Our list of phases has no other structure of this formula, so none was compared."], "structure": {"cell": {"a": 4.045, "b": 7.508, "c": 9.742}, "sites": [["Y", "2a", 0, 0, 0], ["Au", "4j", 0.5, 0, 0.238], ["Al", "2d", 0.5, 0, 0.5], ["Al", "8l", 0, 0.1854, 0.3562]], "relaxed_in": "r²SCAN", "before_relaxation": {"source": "a calculated one from the Alexandria database", "space_group": "Immm", "cell": {"a": 4.063, "b": 7.554, "c": 9.833}, "sites": [["Y", "2a", 0, 0, 0], ["Au", "4j", 0.5, 0, 0.2386], ["Al", "2d", 0.5, 0, 0.5], ["Al", "8l", 0, 0.1866, 0.3578]]}}, "values": {"formation_energy_eV_per_atom": -0.513, "energy_above_hull_meV_per_atom": 78, "cohesive_energy_eV_per_atom": 4.13, "band_gap_eV": 0.0, "states_at_fermi_level_per_eV_per_atom": 0.26, "unenhanced_sommerfeld_coefficient_mJ_per_K2_per_mol_of_atoms": 0.61, "density_g_per_cm3": 6.94, "volume_Å3_per_atom": 18.49, "magnetic_order": "none", "formation_energy_with_spin_orbit_eV_per_atom": -0.541, "band_gap_with_spin_orbit_eV": 0.0, "states_at_fermi_level_with_spin_orbit_per_eV_per_atom": 0.26, "dimensions_of_bonding": 3, "is_polar": false, "nearest_neighbours_Å": {"Au–Al": 2.53, "Y–Au": 3.08}, "neighbours": {"Y": "4 Au at 3.08 Å and 8 Al at 3.41 Å", "Au": "7 Al (2 at 2.53, 1 at 2.55 and 4 at 2.71 Å) and 2 Y at 3.08 Å", "Al1": "2 Au at 2.55 Å (180° apart) and 8 Al at 2.83 Å", "Al2": "3 Au (1 at 2.53 and 2 at 2.71 Å), 6 Al at 2.78 to 3.05 Å and 2 Y at 3.41 Å"}, "lowest_mixture_of_other_formulas": [{"formula": "YAu3Al7", "space_group": "R-3c", "share_of_atoms": 0.688, "formation_energy_eV_per_atom": -0.564, "structure_is_by_analogy": true}, {"formula": "YAuAl3", "space_group": "I4mm", "share_of_atoms": 0.312, "formation_energy_eV_per_atom": -0.65, "structure_is_by_analogy": true}], "energy_above_that_mixture_meV_per_atom": 78}, "notes_on_the_results": {"notes": ["No lower state came from starting with parallel spins.", "Its electrons could fill whole bands, but these overlap the next by at least 1.99 eV."]}, "run_times": {"relaxation_and_ground_state": ["The learned potential PET-MAD, first guess at the structure, which DFT may not use (8 atoms): 13 s on 4 vCPUs (AMD EPYC).", "Our DFT code, r²SCAN single point, 5 runs (8 atoms): from 5 s (288 k-points, light settings) to 20 s (576 k-points) on 4 vCPUs (AMD EPYC), summing to 62 s.", "Our DFT code, r²SCAN relaxation, 2 runs (8 atoms): 7 s (288 k-points, 5 steps) and 11 s (576 k-points, 3 steps) on 16 vCPUs (AMD EPYC).", "Our DFT code, r²SCAN single point with band energies (8 atoms, 288 k-points, bands at 244 k-points): 8 s on 16 vCPUs (AMD EPYC).", "Our DFT code, r²SCAN single point with density of states (8 atoms, 135 k-points, 1,080-point k-mesh for the density of states): 31 s on 4 vCPUs (AMD EPYC).", "Our DFT code, r²SCAN+SOC single point with density of states (8 atoms, 135 k-points, 1,080-point k-mesh for the density of states): 19 s on 16 vCPUs (AMD EPYC).", "Together these used 19 vCPU-minutes."]}}